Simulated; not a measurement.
{"formula": "Y3BiSb2", "space_group": "Immm", "property": "relaxed structure and formation energy", "method": {"name": "r²SCAN+rVV10", "program": "dft"}, "notes": ["A learned potential took the relaxation's first steps, and DFT finished it. No distortion of lower symmetry was looked for, except any that an order of spins or orbitals brings, so the crystal may be unstable against one.", "The values with spin–orbit coupling rest on a further run, with no atom moved. All the others leave it out.", "The hull is built from a list of measured and predicted phases of these elements, in the same method. Most of those were relaxed by a learned potential and then loosely by DFT, which in a few left the potential's cell as it was.", "In our tests the cohesive energies of 22 transition metals missed by 0.4 eV per atom on average, and a compound carries its elements' errors in proportion.", "Without spin–orbit coupling, which lowers free atoms of Tl, Pb, Bi and Po, the cohesive energy is too high.", "The states at the Fermi level are averaged over about 0.1 eV.", "A label such as Y1 counts that element's sites, in the structure's order.", "The formation energy is relative to hcp Y (ferromagnetic in r²SCAN+rVV10, unlike the real metal; the moments lower that metal by about 40 meV per Y atom), rhombohedral Bi and rhombohedral Sb."], "caution": "Some of these results are doubtful; see the notes after them.", "values": {"formation_energy_eV_per_atom": -1.315, "energy_above_hull_meV_per_atom": 1, "cohesive_energy_eV_per_atom": 4.84, "band_gap_eV": 0.0, "states_at_fermi_level_per_eV_per_atom": 0.11, "unenhanced_sommerfeld_coefficient_mJ_per_K2_per_mol_of_atoms": 0.27, "density_g_per_cm3": 6.62, "volume_Å3_per_atom": 30.07, "magnetic_order": "none", "formation_energy_with_spin_orbit_eV_per_atom": -1.312, "band_gap_with_spin_orbit_eV": 0.0, "states_at_fermi_level_with_spin_orbit_per_eV_per_atom": 0.13, "dimensions_of_bonding": 3, "is_polar": false, "nearest_neighbours_Å": {"Y–Sb": 3.09, "Y–Bi": 3.11}, "neighbours": {"Y1": "4 Sb at 3.10 Å and 2 Bi at 3.11 Å", "Y2": "4 Sb (2 at 3.09 and 2 at 3.11 Å) and 2 Bi at 3.14 Å", "Bi": "6 Y (2 at 3.11 and 4 at 3.14 Å) [octahedron]", "Sb": "6 Y (2 at 3.09, 2 at 3.10 and 2 at 3.11 Å) [octahedron]"}, "lowest_mixture_of_other_formulas": [{"formula": "Y5BiSb4", "space_group": "R-3m", "share_of_atoms": 0.833, "formation_energy_eV_per_atom": -1.352, "structure_is_by_analogy": true}, {"formula": "YBi", "space_group": "Fm-3m", "share_of_atoms": 0.167, "formation_energy_eV_per_atom": -1.141, "structure_is_from": "the Materials Project"}], "energy_above_that_mixture_meV_per_atom": 1}, "structure": {"cell": {"a": 4.396, "b": 6.221, "c": 13.197}, "sites": [["Y", "2a", 0, 0, 0], ["Y", "4i", 0, 0, 0.3301], ["Bi", "2d", 0.5, 0, 0.5], ["Sb", "4j", 0.5, 0, 0.1657]], "relaxed_in": "r²SCAN+rVV10", "before_relaxation": {"source": "a calculated one from the Alexandria database", "space_group": "Immm", "cell": {"a": 4.418, "b": 6.25, "c": 13.27}, "sites": [["Y", "2a", 0, 0, 0], ["Y", "4i", 0, 0, 0.3293], ["Bi", "2d", 0.5, 0, 0.5], ["Sb", "4j", 0.5, 0, 0.1654]]}}, "notes_on_the_results": {"notes": ["Another structure of this formula, one from OQMD in space group P-3m1, lies 1 meV per atom below the crystal, which counts as a tie, and has nearly the same volume.", "No lower state came from starting with parallel spins.", "Its electrons could fill whole bands, but these overlap the next by at least 0.94 eV."], "on_the_method": {"known_error": "On compounds with a large volume per atom in our tests, it missed measured formation enthalpies by 0.06 eV per atom and volumes by 1.7% on average. Its competing phases and elements may have used any of our builds. Put on one zero, their energies agreed within 0.13 meV per atom in nine of ten, but about one magnetic run in fifty ended in another state."}}, "run_times": {"relaxation_and_ground_state": ["The learned potential PET-MAD, first guess at the structure, which DFT may not use (6 atoms): 15 s on 4 vCPUs (AMD EPYC).", "r²SCAN+rVV10 single point, 5 runs (6 atoms): from 8 s (200 k-points, light settings) to 16 s (480 k-points) on 4 vCPUs (AMD EPYC), summing to 58 s.", "r²SCAN+rVV10 relaxation (6 atoms, 192 k-points, 4 steps): 8 s on 16 vCPUs (AMD EPYC).", "r²SCAN+rVV10 single point with band energies (6 atoms, 243 k-points, bands at 220 k-points): 9 s on 16 vCPUs (AMD EPYC).", "r²SCAN+rVV10 single point with density of states (6 atoms, 135 k-points, 1,080-point k-mesh for the density of states): 8 s on 16 vCPUs (AMD EPYC).", "r²SCAN+rVV10+SOC single point with density of states (6 atoms, 135 k-points, 1,080-point k-mesh for the density of states): 21 s on 16 vCPUs (AMD EPYC).", "Together these used 17 vCPU-minutes."]}}